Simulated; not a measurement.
{"formula": "MgSb2Se4", "space_group": "C2/m", "property": "electric field gradients and quadrupole couplings", "method": {"name": "r²SCAN+rVV10", "program": "dft", "known_error": "In our tests on 74 crystals, 83 quadrupole couplings of various elements lay typically 10% from the measured ones, and within 25% four times in five, though small ones can be far off."}, "notes": ["The gradients are for atoms at rest. Vzz is the tensor's principal value of largest size. A coupling is the size of eQVzz/h, for the isotope's tabulated quadrupole moment Q (Stone, IAEA, INDC(NDS)-0833, 2021). A site's number counts its element's sites in the structure's order.", "Spin–orbit coupling is left out, which can move the gradients at and beside Sb. In our tests it moved some heavy elements' by next to nothing, and Bi's in Bi₂Se₃ by over half.", "The remaining notes are on the crystal's structure and ground state.", "Without spin–orbit coupling, a narrow gap in r²SCAN+rVV10 of a compound of Sb, Te, Hg or Tl can be too wide as well as too narrow."], "values": {"sites": {"Mg": {"Vzz_1e21_V_per_m2": -0.101, "asymmetry": 0.72, "isotope": "25Mg", "quadrupole_coupling_size_MHz": 0.485, "highest_NQR_line_MHz": 0.135}, "Sb": {"Vzz_1e21_V_per_m2": -15.2, "asymmetry": 0.04, "Vzz_axis": "at 34° to its shortest bond (to Se)", "isotope": "121Sb", "quadrupole_coupling_size_MHz": 199, "highest_NQR_line_MHz": 59.8}, "Se1": {"Vzz_1e21_V_per_m2": -22.1, "asymmetry": 0.36}, "Se2": {"Vzz_1e21_V_per_m2": 21.6, "asymmetry": 0.37}}}, "structure": {"cell": {"a": 13.222, "b": 3.961, "c": 7.781, "beta": 103.13}, "sites": [["Mg", "2a", 0, 0, 0], ["Sb", "4i", 0.2646, 0, 0.7604], ["Se", "4i", 0.1194, 0, 0.3365], ["Se", "4i", 0.3784, 0, 0.0831]], "relaxed_in": "r²SCAN+rVV10", "starting_structure": "a guess, made by putting other elements into another crystal's structure, and relaxing or resizing it with learned potentials"}, "ground_state": {"method": "r²SCAN+rVV10", "program": "dft", "energy_above_hull_meV_per_atom": 9, "magnetic_order": "none"}, "notes_on_the_results": {"notes": ["By Löwdin's projections, Sb's p orbital along the axis of Vzz holds 0.91 electrons, and the two across it 0.78 each on average. These counts move charge from anions to cations, so they compare only between sites with like neighbours, and to about 0.03 electron. In our tests an imbalance of under 0.2 electron followed the gradient poorly."]}, "run_times": {"this_property": ["r²SCAN+rVV10 single point with electric field gradients (7 atoms, 200 k-points): 17 s on 4 vCPUs (AMD EPYC).", "r²SCAN+rVV10 single point (7 atoms, 200 k-points): 27 s on 4 vCPUs (AMD EPYC).", "Together these used 2.9 vCPU-minutes."]}}